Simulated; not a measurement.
{"formula": "CaAgGe2O6", "space_group": "C2/c", "property": "magnetic ordering temperature, exchange couplings and magnons", "method": {"name": "r²SCAN fit to collinear orders' energies, with a classical Monte Carlo", "program": "The DFT code and UppASD 6.0.2", "known_error": "Our tests had too few crystals with such spins to give its error."}, "notes": ["These values belong to the calculated collinear order, which may well not be the real one, and another order would have others.", "The couplings are from the energies of collinear orders, with the relaxed crystal held. 16 runs were made, in cells of up to 40 atoms. The k-meshes have 36 to 75 points.", "The Curie–Weiss temperature is much rougher than an ordering temperature, and can have the wrong sign where couplings compete.", "A coupling's neighbours are the number of such pairs that an atom of its first site has, on average.", "With the same couplings, quantum spins S would have mean-field and Curie–Weiss temperatures (S + 1)/S times as large as these classical ones.", "The remaining notes are on the crystal's structure and ground state.", "r²SCAN can choose the wrong magnetic order, or give one to a crystal that really has none."], "caution": "Some of these results are doubtful; see the notes after them.", "values": {"neel_temperature_K": null, "mean_field_temperature_K": null, "curie_weiss_temperature_K": 1.3, "model_keeps_the_order": null, "magnon_bandwidth_meV": null, "mean_spins_with_what_they_induce_μB": {"Ag": 1.0}, "chief_couplings": [{"pair": "Ag–Ag", "distance_Å": 5.13, "neighbours": 2, "spins": "parallel", "J_meV": 0.59}, {"pair": "Ag–Ag", "distance_Å": 5.24, "neighbours": 2, "spins": "half opposed", "J_meV": 0.38}, {"pair": "Ag–Ag", "distance_Å": 6.01, "neighbours": 2, "spins": "half opposed", "J_meV": -0.32}, {"pair": "Ag–Ag", "distance_Å": 6.73, "neighbours": 2, "spins": "opposed", "J_meV": -0.42}, {"pair": "Ag–Ag", "distance_Å": 7.15, "neighbours": 4, "spins": "half opposed", "J_meV": 0.04}, {"pair": "Ag–Ag", "distance_Å": 8.02, "neighbours": 4, "spins": "half opposed", "J_meV": -0.07}]}, "structure": {"cell": {"a": 10.498, "b": 9.696, "c": 5.679, "beta": 108.54}, "sites": [["Ag", "4e", 0, 0.2271, 0.25], ["Ca", "4e", 0, 0.6016, 0.25], ["Ge", "8f", 0.2013, 0.0835, 0.7215], ["O", "8f", 0.1249, 0.4154, 0.1628], ["O", "8f", 0.1257, 0.2413, 0.6181], ["O", "8f", 0.1372, 0.0279, 0.9611]], "relaxed_in": "r²SCAN", "starting_structure": "a calculated one from the Alexandria database"}, "ground_state": {"method": "r²SCAN", "program": "dft", "energy_above_hull_meV_per_atom": 67, "magnetic_order": "antiferromagnetic", "kind_of_order_is_decided_in_this_method": false}, "notes_on_the_results": {"notes": ["They are fitted to E = −Σ J e·e over pairs of unit vectors, so a positive J favours parallel spins. There are 7 couplings, out to 8.0 Å, which take in those of longer bonds. Of the couplings, 1 is too small to tell from none, and taken as none. The fit misses the energies by 0.03 meV per spin, where those energies span 2.0 meV per spin. So large a misfit could hide weak couplings that matter, so the results are rough. Divalent silver is like divalent copper, for which KCuF₃ came out over four times too warm, and it has hardly been tested here.", "All of one atom's couplings add up to: Ag +2.02 meV. In such a sum each counts as positive where it favours this order. In the model, parallel spins lie 0.84 meV per spin above this order, with the structure held.", "Cooled in UppASD, the model ends in a spiral or canted state, 0.04 meV per spin below this order. That gain is 3.7% of the cooled state's energy. In that state the Ag–Ag pairs at 5.24 Å that are parallel in this order have a mean cosine of −0.17, and the Ag–Ag pairs at 6.01 Å that are parallel in this order have a mean cosine of −0.17. The gain is under twice what the fit misses its own energies by, so it doesn't show which state is really lower.", "In a classical Monte Carlo (UppASD) the cooled state orders at 3.9 K, against 8.1 K in mean field. Since that state isn't the collinear order that was calculated, neither of its temperatures is given as a value.", "The remaining notes are on the crystal's structure and ground state.", "The magnetic order is undecided, since the lowest states are too close to rank with confidence.", "The gap depends on the order: in r²SCAN and on the same k-points, another state, with a net moment of 1.0 μB per formula unit, has a gap that is 0.15 eV narrower.", "Without a U, the gap in r²SCAN of a compound with moments on an open d shell can be several times too narrow."]}, "run_times": {"this_property": ["r²SCAN single point, 16 runs (spin-polarised): from 10 s (20 atoms, 75 k-points) to 34 s (40 atoms, 36 k-points) on 16 vCPUs (AMD EPYC), summing to 6.0 min.", "UppASD, classical Heisenberg Monte Carlo temperature scan with the model's ground state (4 spins and 32 couplings per cell, supercells of some thousands of spins): 99 s on 16 vCPUs (AMD EPYC).", "Together these used 2.0 vCPU-hours."]}}